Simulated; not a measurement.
{"formula": "Cs2KMn(CN)6", "space_group": "P2_1/c", "property": "band gap and magnetic moments under pressure", "method": {"name": "r²SCAN, from cells of slightly less and more volume with the shape and atoms relaxed, at 0 K", "program": "dft", "known_error": "In our tests of r²SCAN on nine mostly stiff crystals without moments, the gap's dE/d ln V was on average 1.0 eV from the measured one and its dE/dP 7 meV per GPa, though a soft crystal's error per GPa can be many times that, and those tests say nothing of a magnet's slopes."}, "notes": ["The remaining notes are on the crystal's structure and ground state.", "r²SCAN can choose the wrong magnetic order, or give one to a crystal that really has none."], "caution": "Some of these results are doubtful; see the notes after them.", "structure": {"cell": {"a": 7.67, "b": 8.234, "c": 13.417, "beta": 123.38}, "sites": [["Cs", "4e", 0.2164, 0.0755, 0.7438], ["K", "2a", 0, 0, 0], ["Mn", "2d", 0.5, 0, 0.5], ["C", "4e", 0.2581, 0.1283, 0.4673], ["C", "4e", 0.3299, 0.7002, 0.9554], ["C", "4e", 0.4082, 0.0228, 0.3317], ["N", "4e", 0.1121, 0.2033, 0.4454], ["N", "4e", 0.2263, 0.6838, 0.4273], ["N", "4e", 0.3546, 0.0395, 0.2325]], "relaxed_in": "r²SCAN", "starting_structure": "a measured one from the Crystallography Open Database"}, "values": {"gap_slope_with_pressure_meV_per_GPa": -23.2, "gap_slope_with_log_volume_eV": 0.36, "least_direct_gap_slope_with_log_volume_eV": 0.32, "log_moment_slope_with_log_volume": -0.03, "hydrostatic_bulk_modulus_GPa": 15.7}, "ground_state": {"method": "r²SCAN", "program": "dft", "energy_above_hull_meV_per_atom": 135, "band_gap_eV": 0.78, "magnetic_order": "ferromagnetic", "kind_of_order_is_decided_in_this_method": false}, "notes_on_the_results": {"notes": ["With 2% less and more volume (steps of 0.02 in ln V), and the shape and atoms relaxed, in the same magnetic order, the pressure changes by +0.33 and −0.30 GPa, which is a bulk modulus of 15.7 GPa. Each 1% of volume changes a by 0.50%, b by 0.16% and c by 0.45%, and the angles too.", "The r²SCAN gap changes by −7 meV when squeezed and by +7 meV when stretched, so dE/d ln V is 0.36 eV and dE/dP is −23.2 meV per GPa.", "The least direct gap changes by −6 meV when squeezed and by +6 meV when stretched, so its dE/d ln V is 0.32 eV and its dE/dP is −20.1 meV per GPa.", "The integral of the spin density's size, which is 0.17 μB per atom, changes by +0.06% when squeezed and by −0.06% when stretched, so d ln m/d ln V is −0.03. The net moment doesn't change.", "A slope of under 1 eV in the volume is within the method's error, so even its sign is unsure.", "The remaining notes are on the crystal's structure and ground state.", "The magnetic order is undecided, since the lowest states are too close to rank with confidence. The spins lie 7.7 Å or more apart and hardly couple, so they would be paramagnetic at all but the lowest temperatures.", "Without a U, the gap in r²SCAN of a compound with moments on an open d shell can be several times too narrow."]}, "run_times": {"this_property": ["r²SCAN relaxation in a fixed cell, 9 runs (32 atoms, 60 k-points, spin-polarised): from 51 s (3 steps) to 2.8 min (4 steps) on 16 vCPUs, summing to 15 min.", "r²SCAN single point with band energies, 3 runs (32 atoms, 60 k-points, bands at 48 k-points, spin-polarised): 45 s to 2.5 min each on 16 vCPUs, summing to 4.9 min.", "Together these used 5.4 vCPU-hours."]}}